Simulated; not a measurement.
{"formula": "Zr4Rh7Si6", "space_group": "Im-3m", "property": "orbital make-up of the electronic states", "method": {"name": "r²SCAN, with Löwdin's projections of the states", "program": "our DFT code", "known_error": "In our tests on 61 crystals, our DFT code and VASP agreed within 0.05 eV on a centre and 1 point on a share nine times in ten, but another choice of orbitals often changes a share by 10 to 60% of itself, and typically moves a centre by 0.1 eV, or by 0.3 for an early metal's d and 0.7 for a metal's p."}, "notes": ["Our DFT code projects the states on free atoms' orbitals, made orthogonal by Löwdin's method, and our own script averages over energy, so counts and shares are approximate.", "A shell's centre is the mean energy of the middle 80% of its filled states, over all its element's atoms, and its marks are the means around their 10% and 90% points. Its count includes its share of the bonds, so a formally empty shell has one too.", "Energies are from the Fermi level, and states are counted down to −12 eV, or −17 for Zr 4d and Si 3p. A shell may have gaps between its marks, so its centre is a mean and needn't be a level. Weight in a distant band can pull a mark far out, and the centre too.", "Densities of states are of both spins, and are converged to about 5%, except beside narrow peaks and in dips. Those at the Fermi level are averaged over about 0.1 eV, so beside a steep edge they take in its tail.", "The rest of the states lies in shells that aren't named, such as most elements' outer s, or in no orbital, as between the atoms. Most metals' empty p shells aren't projected on, so their neighbours' counts and shares take in part of that weight."], "values": {"filled_shells": {"Zr 4d": {"electrons_per_atom": 3.0, "centre_eV": -3.35, "lower_mark_eV": -7.0, "upper_mark_eV": -0.9}, "Rh 4d": {"electrons_per_atom": 8.3, "centre_eV": -3.73, "lower_mark_eV": -6.0, "upper_mark_eV": -1.8}, "Si 3p": {"electrons_per_atom": 2.9, "centre_eV": -4.2, "lower_mark_eV": -6.8, "upper_mark_eV": -1.5}}, "states_at_the_fermi_level_per_eV_per_atom": 0.32, "mean_states_per_eV_per_atom_in_ranges_from_the_fermi_level": {"−1.5 to 0 eV": 0.38, "−0.3 to 0 eV": 0.18, "0 to 0.3 eV": 0.59, "0 to 1.5 eV": 0.63}, "shares_at_the_fermi_level_percent": {"Rh 4d": 47, "Zr 4d": 34, "Si 3p": 11, "the rest": 7}, "states_at_the_fermi_level_per_eV_per_atom_of_its_element": {"Zr 4d": 0.47, "Rh 4d": 0.37, "Si 3p": 0.1}}, "structure": {"cell": {"a": 8.035}, "sites": [["Zr", "8c", 0.25, 0.25, 0.25], ["Rh", "2a", 0, 0, 0], ["Rh", "12d", 0.25, 0, 0.5], ["Si", "12e", 0.3215, 0, 0]], "relaxed_in": "r²SCAN", "starting_structure": "a calculated one from the Alexandria database"}, "ground_state": {"method": "r²SCAN", "program": "our DFT code", "energy_above_hull_meV_per_atom": 7, "magnetic_order": "none"}, "notes_on_the_results": {"notes": ["Within 1.5 eV of the Fermi level the density of states, per eV and atom and averaged over about 0.1 eV, is highest (1.23) at +0.75 eV. It stays above half of that from +0.53 to +0.93 eV. Within 1.5 eV of the Fermi level it is lowest (0.012) at −0.45 eV."]}, "run_times": {"this_property": ["Our DFT code, r²SCAN single point with density of states (17 atoms, 6×6×6 k-mesh, 12×12×12 k-mesh for the density of states): 17 s on 16 vCPUs (AMD EPYC)."]}}